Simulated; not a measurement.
{"formula": "MoSeS", "space_group": "P6_3mc", "property": "point defect", "of": {"defect": "S on Se's site"}, "method": {"name": "r²SCAN+rVV10 supercell at one k-point, searched from several starting structures in PBEsol, corrected for its size, and set against HSE06's band edges", "program": "VASP 6.6.1, with our DFT code for the band edges and the permittivity, and pydefect 0.10.1 for the correction", "known_error": "This sort of defect wasn't checked systematically, but donors' levels deeper than 0.1 eV were 0.4 eV from measured ones on average, and anion vacancies' 0.6 eV; formation energies were 0.5 eV off for Schottky and Frenkel pairs, nearly all in halides, and a like calculation of neutral oxygen vacancies was 0.8 eV off."}, "notes": ["Charges from +2 to −2 were calculated, in a supercell of 54 atoms whose images lie 9.7 Å apart. There, at one mean-value k-point, away from Γ, VASP relaxed 13 defect structures with PBEsol, and then, with r²SCAN+rVV10, the best at each charge that the defect held. A relaxation stops, often at its first step in the second functional, once it is predicted to gain under 4 meV more in the first or 8 meV in the second, and that gain is counted. One that runs out of steps may have up to 50 meV left. The size correction (after Kumagai and Oba) uses a static permittivity of 6.4 to 15.8 by axis.", "An electron that might trap itself beside it wasn't sought. Only the nearest neighbours are listed, so longer bonds may be left out."], "caution": "The crystal's structure or ground state is in some doubt; see the notes after the results.", "values": {"host_band_gap_eV": 1.36, "stable_charges": [0], "transition_levels": [], "formation_energy_with_fermi_level_at_valence_band_top_eV": {"0": -0.02}, "formation_energy_with_fermi_level_in_mid_gap_eV": -0.02, "growth_for_these_energies": {"favours_the_defect": "most", "chemical_potentials_from_elements_at_0_K_eV": {"S": -0.35, "Se": 0.0}, "in_equilibrium_with": ["the phases into which the crystal would decompose, in its place", "solid MoS₂ from the Materials Project"]}}, "structure": {"cell": {"a": 3.238, "c": 12.733}, "sites": [["Mo", "2b", "1/3", "2/3", 0], ["Se", "2b", "1/3", "2/3", 0.367], ["S", "2b", "1/3", "2/3", 0.6195]], "relaxed_in": "r²SCAN+rVV10", "starting_structure": "a calculated one from the Open Quantum Materials Database"}, "ground_state": {"method": "r²SCAN+rVV10", "program": "our DFT code", "energy_above_hull_meV_per_atom": 6, "magnetic_order": "none"}, "notes_on_the_results": {"notes": ["Aligned by the mean electrostatic potential, HSE06's valence-band top lies 0.24 eV below r²SCAN+rVV10's, and its conduction-band bottom 0.19 eV above r²SCAN+rVV10's, whose gap is 0.93 eV with the supercell's settings. Unless it is said below, a deep level stays put while those edges move, so its depth changes by that edge's shift.", "The defect is neutral at every Fermi level, with no level in the gap.", "At a charge of 0, it has 3 Mo at 2.40 Å, where Se had 3 Mo at 2.52 Å.", "These energies put the crystal 6 meV per atom above its competing phases of other formulas, which is within the functional's error, so it is taken as level with them, which narrows the chemical potentials' range or fixes them.", "When neutral it costs about nothing, so it mixes freely with the host.", "The remaining notes are on the crystal's structure and ground state.", "At its size, the gap in r²SCAN+rVV10 is typically 20 to 40% too narrow, by our tests, and can be under half the real one."]}, "run_times": {"this_property": ["Our DFT code, r²SCAN single point, 2 runs (6 atoms): 5 s (98 k-points) and 7 s (432 k-points) on 4 vCPUs (AMD EPYC).", "Our DFT code, r²SCAN single point with band energies, 4 runs (6 atoms): from 6 s (243 k-points, bands at 4 k-points) to 13 s (300 k-points, bands at 124 k-points) on 4 vCPUs (AMD EPYC), summing to 35 s.", "Our DFT code, HSE06 single point with band energies (6 atoms, 243 k-points, bands at 1 k-point): 30 s on 16 vCPUs (AMD EPYC).", "Our DFT code, HSE06 single point (6 atoms, 243 k-points): 23 s on 16 vCPUs (AMD EPYC).", "Our DFT code, r²SCAN DFPT Γ-point phonons, permittivity and Born charges with their ground state (6 atoms, 243 k-points, further k-points of its own for the field's response): 23 s on 16 vCPUs (AMD EPYC).", "pydefect, finite-size charge corrections, 12 runs: 2 to 3 s each on 4 vCPUs, summing to 28 s.", "Its runs, timed or not, include those on the perfect crystal, and any on an element, but not those behind its hull of competing phases."]}}